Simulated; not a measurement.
{"formula": "La7Co2Sn3", "space_group": "Cmmm", "property": "orbital make-up of the electronic states", "method": {"name": "r²SCAN, with Löwdin's projections of the states", "program": "our DFT code", "known_error": "In our tests on 61 crystals, our DFT code and VASP agreed within 0.05 eV on a centre and 1 point on a share nine times in ten, but another choice of orbitals often changes a share by 10 to 60% of itself, and typically moves a centre by 0.1 eV, or by 0.3 for an early metal's d and 0.7 for a metal's p."}, "notes": ["Our DFT code projects the states on free atoms' orbitals, made orthogonal by Löwdin's method, and our own script averages over energy, so counts and shares are approximate.", "A shell's centre is the mean energy of the middle 80% of its filled states, over all its element's atoms, and its marks are the means around their 10% and 90% points. Its count includes its share of the bonds, so a formally empty shell has one too.", "Energies are from the Fermi level, and states are counted down to −12 eV, or −17 for La 5d, Sn 5s and Sn 5p. A shell may have gaps between its marks, so its centre is a mean and needn't be a level. Weight in a distant band can pull a mark far out, and the centre too.", "Densities of states are of both spins, and are converged to about 5%, except beside narrow peaks and in dips. Those at the Fermi level are averaged over about 0.1 eV, so beside a steep edge they take in its tail.", "The rest of the states lies in shells that aren't named, such as most elements' outer s, or in no orbital, as between the atoms. Most metals' empty p shells aren't projected on, so their neighbours' counts and shares take in part of that weight.", "The d shell of La is wide enough to take in part of the neighbours' states, so its weight in the filled states and at the Fermi level can be too high.", "The f shell of La is empty in the free atom, so its count is mixed in from other states, and its weight in the filled states and at the Fermi level depends much on the projection.", "These states are calculated without spin–orbit coupling, which would split Sn 5p.", "The remaining notes are on the crystal's structure and ground state.", "r²SCAN puts the magnetic metals Cr, Fe and Co too low in energy beside many of their compounds, so one that has been made can seem unstable, most of all where that element is among its competing phases."], "values": {"filled_shells": {"La 5d": {"electrons_per_atom": 2.2, "centre_eV": -1.83, "lower_mark_eV": -4.3, "upper_mark_eV": -0.4}, "La 4f": {"electrons_per_atom": 0.2, "centre_eV": -1.34, "lower_mark_eV": -2.6, "upper_mark_eV": -0.3}, "Co 3d": {"electrons_per_atom": 7.9, "centre_eV": -2.24, "lower_mark_eV": -2.9, "upper_mark_eV": -1.3}, "Sn 5s": {"electrons_per_atom": 1.4, "centre_eV": -6.71, "lower_mark_eV": -7.1, "upper_mark_eV": -6.1}, "Sn 5p": {"electrons_per_atom": 3.0, "centre_eV": -1.39, "lower_mark_eV": -2.4, "upper_mark_eV": -0.5}}, "states_at_the_fermi_level_per_eV_per_atom": 0.44, "mean_states_per_eV_per_atom_in_ranges_from_the_fermi_level": {"−1.5 to 0 eV": 0.86, "−0.3 to 0 eV": 0.55, "0 to 0.3 eV": 0.57, "0 to 1.5 eV": 1.0}, "shares_at_the_fermi_level_percent": {"La 5d": 56, "Sn 5p": 15, "La 4f": 10, "Co 3d": 8, "the rest": 11}, "states_at_the_fermi_level_per_eV_per_atom_of_its_element": {"La 5d": 0.42, "La 4f": 0.072, "Co 3d": 0.2, "Sn 5s": 0.008, "Sn 5p": 0.26}}, "structure": {"cell": {"a": 5.231, "b": 27.361, "c": 4.962}, "sites": [["La", "2a", 0, 0, 0], ["La", "4i", 0, 0.2097, 0], ["La", "4i", 0, 0.3959, 0], ["La", "4j", 0, 0.0984, 0.5], ["Co", "4i", 0, 0.102, 0], ["Sn", "2c", 0.5, 0, 0.5], ["Sn", "4j", 0, 0.3104, 0.5]], "relaxed_in": "r²SCAN", "starting_structure": "a calculated one from the Alexandria database"}, "ground_state": {"method": "r²SCAN", "program": "our DFT code", "energy_above_hull_meV_per_atom": 84, "magnetic_order": "none"}, "notes_on_the_results": {"notes": ["Within 1.5 eV of the Fermi level the density of states, per eV and atom and averaged over about 0.1 eV, is highest (1.79) at the upper end of that range. Within 1.5 eV of the Fermi level it is lowest (0.44) at the Fermi level."]}, "run_times": {"this_property": ["Our DFT code, r²SCAN single point with density of states (12 atoms, 7×7×7 k-mesh, 13×13×13 k-mesh for the density of states): 2.8 min on 16 vCPUs (Intel Xeon)."]}}